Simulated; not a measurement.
{"formula": "PbCoOsO6", "space_group": "P312", "property": "band gap", "method": {"name": "HSE06, without phonons or spin–orbit coupling", "program": "dft", "known_error": "In our one test on a magnet of a 4d or 5d metal HSE06's gap was about 2 eV wider than the measured one, and in 44 magnetic insulators of 3d metals it missed by 0.7 eV on average."}, "notes": ["Whether the gap is direct is judged in the zone of the magnetic cell, which is twice as large as the crystal's primitive cell and folds its bands.", "If this gap lies between the filled and the empty d levels of Co, HSE06 may overstate it, since in pyrite it sets such levels over 1 eV farther apart than GW does (Zhang and Jiang, 2021, Front. Chem. 9, 747972).", "Spin–orbit coupling, which is left out, may narrow or close this gap.", "In our tests on 186 insulators with lead, it took 0.3 eV off the gap in the median, and up to 1.4.", "HSE06 with spin–orbit coupling isn't set up here for magnets.", "An atomic sphere holds only a third to three quarters of a 4d or 5d ion's spin.", "The remaining notes are on the crystal's structure and ground state.", "The ground state's two gaps alone don't show whether spin–orbit coupling has inverted the bands.", "The magnetic orders were compared without spin–orbit coupling, which is strong on Os, and can change which is lowest.", "r²SCAN+U can choose the wrong magnetic order, or give one to a crystal that really has none."], "caution": "Some of these results are doubtful; see the notes after them.", "values": {"band_gap_eV": 0.68, "gap_type": "indirect", "least_direct_gap_eV": 0.88, "band_gap_with_spin_orbit_eV": null, "sizes_of_the_largest_moments_within_atomic_spheres_μB": {"Os": 0.47}}, "structure": {"cell": {"a": 5.066, "c": 5.149}, "sites": [["Pb", "1a", 0, 0, 0], ["Co", "1d", "1/3", "2/3", 0.5], ["Os", "1f", "2/3", "1/3", 0.5], ["O", "6l", 0.0003, 0.3871, 0.7032]], "relaxed_in": "r²SCAN+U (U = 2.3 eV on Co)", "starting_structure": "a calculated one from the Alexandria database"}, "ground_state": {"method": "r²SCAN+U", "program": "dft", "energy_above_hull_meV_per_atom": 31, "band_gap_eV": 0.26, "band_gap_with_spin_orbit_eV": 0.08, "magnetic_order": "antiferromagnetic"}, "notes_on_the_results": {"notes": ["HSE06 can hold up moments and open a false gap in a compound of a 4d or 5d metal that is really a metal, as many ruthenates and molybdates are."]}, "run_times": {"this_property": ["HSE06 single point with band energies, 3 runs (18 atoms, 32 k-points, spin-polarised): from 99 s (bands at 4 k-points) to 2.6 min (bands at 3 k-points) on 16 vCPUs (Intel Xeon), summing to 6.3 min.", "PBEsol+U single point, 6 runs (18 atoms, 12 k-points, spin-polarised): 6 to 11 s each on 4 vCPUs (Intel Xeon), summing to 56 s.", "PBEsol+U search for the lowest filling of the orbitals (18 atoms, 12 k-points, spin-polarised, light settings): 2.3 min on 4 vCPUs (Intel Xeon).", "Together these used 1.9 vCPU-hours."]}}